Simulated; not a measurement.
{"formula": "Ag2MgSiSe3S", "space_group": "Cm", "property": "lattice thermal conductivity", "of": {"temperature_K": 300}, "method": {"name": "the phonons' Boltzmann equation with three-phonon, four-phonon and isotope scattering, and wave-like tunnelling between branches, on forces from r²SCAN", "program": "The DFT code, phono3py 4.13 and FourPhonon 1.3, with our own scripts for the force constants", "known_error": "In our test of r²SCAN near 300 K on 7 crystals with such strongly damped phonons, it was typically a factor of 1.4 from the measured value, and mostly too low."}, "notes": ["Se and S are ordered here on sites with like surroundings, over which a real sample may mix them at random. The conductivity is the ordered model's. Scattering by disorder is left out, so the disordered alloy's may be several times lower, above all where it mixes unlike masses.", "The conductivity is a mean over directions, for the perfect lattice as it is at 0 K, whether or not that survives to this temperature.", "The force constants were fitted to the forces in 178 randomly displaced supercells, with Born charges found by perturbation theory with r²SCAN.", "The strongest bonds set the cubic forces' share, which says little of a loosely held atom.", "The carriers' medians are weighted by the heat that each mode carries, and that of the free path needn't be the product of the other two. These medians follow whichever modes still carry the heat, so more scattering can raise them.", "Branches are counted from the lowest at each wavevector.", "The phonons' mesh has 1,458 wavevectors, and a listed mode's share of the heat is that of all its equivalent wavevectors together. The modes nearest Γ also stand for the longer waves that the mesh misses, so their shares, and those of the lowest frequencies, depend on the mesh. The four-phonon rates are sampled at random, so the lifetime and share of a mode that is scattered mostly that way can be far off.", "Tunnelling between branches is in the conductivity, and is left out of the shares of the heat and of the medians.", "The grains' walls are taken to scatter every phonon. The values by axis within one grain have the bulk crystal's tunnelling.", "An element's sites are numbered in the order in which the structure lists them.", "Wavevectors q are in the reciprocal axes of the conventional cell.", "The remaining notes are on the crystal's structure and ground state.", "r²SCAN puts Cu's and Ag's filled d levels too high, so such a compound's gap is typically 0.6 to 1.1 eV too narrow, and can close."], "caution": "Some of these results are doubtful; see the notes after them.", "structure": {"cell": {"a": 7.998, "b": 8.095, "c": 7.183, "beta": 123.52}, "sites": [["Ag", "4b", 0, 0.2327, 0], ["Mg", "2a", 0.4898, 0, 0.482], ["Si", "2a", 1.0006, 0, 0.4858], ["Se", "2a", 0.6573, 0, 0.2548], ["Se", "4b", 0.1082, 0.2273, 0.7121], ["S", "2a", 0.1167, 0, 0.2787]], "relaxed_in": "r²SCAN", "starting_structure": "a calculated one from the Open Quantum Materials Database"}, "values": {"conductivity_W_per_m_K": 0.7, "conductivity_by_axis_W_per_m_K": {"a": 0.85, "b": 0.68, "c": 0.66}, "principal_conductivities_W_per_m_K": [0.57, 0.68, 0.85], "isotopically_pure_conductivity_W_per_m_K": 0.71, "conductivity_in_100_nm_grains_W_per_m_K": 0.59, "conductivity_by_axis_within_one_100_nm_grain_W_per_m_K": {"a": 0.73, "b": 0.58, "c": 0.54}, "frequency_below_which_heat_is_carried_in_100_nm_grains_cm-1": {"50%": 48, "90%": 154}, "percent_of_heat_by_the_lowest_three_branches_in_100_nm_grains": 48, "lattice_thermal_diffusivity_mm2_per_s": 0.44, "isochoric_heat_capacity_MJ_per_m3_K": 1.57, "heat_carriers": {"median_free_path_nm": 4.7, "median_speed_km_per_s": 1.7, "median_lifetime_ps": 3.8, "percent_of_heat_capacity_that_carries_half_the_heat": 1.0}, "frequency_below_which_heat_is_carried_cm-1": {"50%": 30, "90%": 134}, "percent_of_heat_by_frequency_cm-1": {"0 to 50": 60, "50 to 100": 24, "100 to 150": 7, "150 to 200": 2, "200 to 250": 1, "250 to 300": 2, "over 300": 4}, "percent_of_heat_by_branch": {"1": 17, "2": 26, "3": 15, "4": 2, "5": 2, "6": 3, "7 to 24": 36}, "modes_that_carry_the_most_heat": [{"branch": 3, "at": "q = (0, 0, 1/9)", "equivalent_wavevectors": 2, "frequency_cm-1": 24, "speed_km_per_s": 3.8, "lifetime_ps": 16, "percent_of_heat": 2.6}, {"branch": 2, "at": "q = (1/9, 0, 0)", "equivalent_wavevectors": 2, "frequency_cm-1": 10, "speed_km_per_s": 1.8, "lifetime_ps": 80, "percent_of_heat": 2.6}, {"branch": 2, "at": "q = (0, 1/9, 0)", "equivalent_wavevectors": 2, "frequency_cm-1": 10, "speed_km_per_s": 2.3, "lifetime_ps": 56, "percent_of_heat": 2.5}, {"branch": 1, "at": "q = (1/9, 1/9, −1/9)", "equivalent_wavevectors": 4, "frequency_cm-1": 12, "speed_km_per_s": 1.7, "lifetime_ps": 42, "percent_of_heat": 2.0}, {"branch": 1, "at": "q = (0, 1/9, 0)", "equivalent_wavevectors": 2, "frequency_cm-1": 6, "speed_km_per_s": 1.3, "lifetime_ps": 140, "percent_of_heat": 1.9}, {"branch": 1, "at": "q = (1/9, 0, −1/9)", "equivalent_wavevectors": 2, "frequency_cm-1": 9, "speed_km_per_s": 1.6, "lifetime_ps": 72, "percent_of_heat": 1.9}, {"branch": 1, "at": "q = (1/9, 1/9, 0)", "equivalent_wavevectors": 4, "frequency_cm-1": 12, "speed_km_per_s": 1.6, "lifetime_ps": 41, "percent_of_heat": 1.8}, {"branch": 2, "at": "q = (0, 0, 1/9)", "equivalent_wavevectors": 2, "frequency_cm-1": 11, "speed_km_per_s": 1.7, "lifetime_ps": 57, "percent_of_heat": 1.8}], "heat_capacity_weighted_anharmonic_linewidth_percent_of_frequency": 7.0, "cubic_forces_at_classical_thermal_displacements_percent_of_harmonic": 22, "four_phonon_percent_of_heat_carrying_phonons_scattering": 27, "tunnelling_percent_of_conductivity": 23}, "ground_state": {"method": "r²SCAN", "program": "dft", "energy_above_hull_meV_per_atom": 53, "magnetic_order": "none"}, "notes_on_the_results": {"notes": ["The direction of the lowest principal value lies 2° from the normal to a and b.", "The conductivity would be 34% higher without four-phonon scattering, and unchanged in the relaxation-time approximation.", "Our own correction for the longest sound waves, which phono3py's mesh samples poorly, gives 10% of the conductivity.", "Tunnelling isn't calculated again for the mean values without four-phonon scattering, with one isotope of each element and in grains, but is held at 0.16 W/(m K).", "By the fitted force constants, the lowest optical mode at Γ is 40 cm⁻¹, with 52% of its kinetic energy on Ag and 38% on Se (36% on Se2); and the lowest mode of the waves that double the cell, at q = (1/2, 1/2, 1/2), is 23 cm⁻¹, with 71% of its kinetic energy on Ag and 24% on Se (13% on Se2 and 11% on Se1). Under 40 cm⁻¹ the fit can be off by tens of cm⁻¹, and can hide a weak instability.", "At 300 K its phonons are strongly damped. Heat then also shifts their frequencies, which is left out, and can change the value by a third or more.", "A separate calculation of its harmonic spectrum, by frozen waves, found no imaginary mode at its own wavevectors."]}, "run_times": {"this_property": ["Drawing of randomly displaced supercells: 1 s on 4 vCPUs (AMD EPYC).", "r²SCAN single point, 90 runs: from 10 s (40 atoms, 9 k-points) to 36 s (40 atoms, 2×2×2 k-mesh) on 16 vCPUs, summing to 22 min.", "r²SCAN single point, 92 runs: from 16 s (24 atoms, 9 k-points) to 62 s (32 atoms, 9 k-points) on 4 vCPUs, summing to 47 min.", "r²SCAN DFPT permittivity and Born charges with their ground state (8 atoms, 128 k-points, further k-points of its own for the field's response): 68 s on 16 vCPUs (AMD EPYC).", "phono3py and FourPhonon, phonon Boltzmann transport with three-phonon scattering and randomly sampled four-phonon processes, after a fit of force constants to given forces (8 atoms, 1,458 three-phonon q-points): 18 min on 16 vCPUs (AMD EPYC).", "Together these used 14 vCPU-hours."]}}